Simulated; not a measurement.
{"formula": "W5N6", "space_group": "P6_3/mcm", "property": "electric field gradients and quadrupole couplings", "method": {"name": "r²SCAN", "program": "dft", "known_error": "In our tests on 74 crystals, 83 quadrupole couplings of various elements lay typically 10% from the measured ones, and within 25% four times in five, though small ones can be far off."}, "notes": ["The gradients are for atoms at rest. Vzz is the tensor's principal value of largest size. A coupling is the size of eQVzz/h, for the isotope's tabulated quadrupole moment Q (Stone, IAEA, INDC(NDS)-0833, 2021). A site's number counts its element's sites in the structure's order.", "Spin–orbit coupling is left out, which can move the gradients at and beside W. In our tests it moved some heavy elements' by next to nothing, and Bi's in Bi₂Se₃ by over half.", "We haven't compared a gradient at W1, W2 and W3 with measurement, so the known error doesn't cover it."], "caution": "Some of these results are doubtful; see the notes after them.", "structure": {"cell": {"a": 4.876, "c": 11.231}, "sites": [["W", "2a", 0, 0, 0.25], ["W", "4c", "1/3", "2/3", 0.25], ["W", "4d", "1/3", "2/3", 0], ["N", "12k", 0.3331, 0, 0.1311]], "relaxed_in": "r²SCAN", "starting_structure": "a calculated one from the Open Quantum Materials Database"}, "values": {"sites": {"W1": {"Vzz_1e21_V_per_m2": -6.49, "asymmetry": 0.0}, "W2": {"Vzz_1e21_V_per_m2": -3.02, "asymmetry": 0.0}, "W3": {"Vzz_1e21_V_per_m2": -5.75, "asymmetry": 0.0}, "N": {"Vzz_1e21_V_per_m2": -1.37, "asymmetry": 0.58, "Vzz_axis": "at 56° to its shortest bond (to W)", "isotope": "14N", "quadrupole_coupling_size_MHz": 0.678, "highest_NQR_line_MHz": 0.606}}}, "ground_state": {"method": "r²SCAN", "program": "dft", "energy_above_hull_meV_per_atom": 10, "magnetic_order": "none"}, "notes_on_the_results": {"notes": ["By Löwdin's projections, N's p orbital along the axis of Vzz holds 1.41 electrons, and the two across it 1.38 each on average. These counts move charge from anions to cations, so they compare only between sites with like neighbours, and to about 0.03 electron. In our tests an imbalance of under 0.2 electron followed the gradient poorly.", "At W1, W2 and W3, a coarser mesh of k-points may change the gradient by up to a quarter, or by 0.04 × 10²¹ V/m² where it is small."]}, "run_times": {"this_property": ["r²SCAN single point with electric field gradients, 2 runs (22 atoms): 8 s (500 k-points) and 13 s (1,014 k-points) on 16 vCPUs (AMD EPYC).", "r²SCAN single point (22 atoms, 500 k-points): 12 s on 16 vCPUs (AMD EPYC).", "Together these used 8.8 vCPU-minutes."]}}